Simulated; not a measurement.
{"formula": "YIn3S6", "space_group": "P2_1/m", "property": "point defect", "of": {"defect": "interstitial S"}, "method": {"name": "HSE06 supercell at one k-point, with the atoms held where r²SCAN left them after a search in PBEsol, and corrected for its size", "program": "VASP 6.6.1, with our DFT code for the band gap and the permittivities, and pydefect 0.10.1 for the correction"}, "notes": ["Charges from +2 to −2 were calculated, in a supercell of 60 atoms whose images lie 10.8 Å apart. There, at one mean-value k-point, away from Γ, VASP relaxed 16 defect structures with PBEsol, and then, with r²SCAN, the best at each charge that the defect held. A relaxation stops, often at its first step in the second functional, once it is predicted to gain under 4 meV more in the first or 8 meV in the second, and that gain is counted. One that runs out of steps may have up to 50 meV left. The size correction (after Kumagai and Oba) uses a static permittivity of 17 to 22 by axis.", "Only its likeliest places were calculated, so a lower one may have been missed. Only the nearest neighbours are listed, so longer bonds may be left out.", "The remaining notes are on the crystal's structure and ground state.", "The gap in r²SCAN is typically 20 to 30% too narrow, by our tests."], "structure": {"cell": {"a": 10.85, "b": 3.852, "c": 11.221, "beta": 111.95}, "sites": [["Y", "2e", 0.2019, 0.25, 0.051], ["In", "2e", 0.334, 0.25, 0.4387], ["In", "2e", 0.5962, 0.25, 0.1692], ["In", "2e", 0.9824, 0.25, 0.7048], ["S", "2e", 0.1049, 0.25, 0.4515], ["S", "2e", 0.2396, 0.25, 0.7976], ["S", "2e", 0.5616, 0.25, 0.3961], ["S", "2e", 0.5895, 0.25, 0.9283], ["S", "2e", 0.7606, 0.25, 0.7449], ["S", "2e", 0.9631, 0.25, 0.101]], "relaxed_in": "r²SCAN", "starting_structure": "a calculated one from the Alexandria database"}, "values": {"host_band_gap_eV": 1.98, "stable_charges": [2, 0], "transition_levels": [{"charges": "+2/0", "above_valence_band_eV": 0.84, "below_conduction_band_eV": 1.14}]}, "ground_state": {"method": "r²SCAN", "program": "our DFT code", "energy_above_hull_meV_per_atom": 34, "magnetic_order": "none"}, "notes_on_the_results": {"notes": ["VASP then ran HSE06 on four of the defect's structures and on the perfect cell, with the atoms held. Those are the states that were stable in r²SCAN or might become so, and the hybrid hasn't tested any other charge. The valence-band top is the perfect cell's highest level, moved by r²SCAN's step from its k-point to the true top, and the gap of 2.0 eV is HSE06's by our DFT code.", "As the Fermi level rises through the gap, the defect's charge goes from +2 to 0. (+2/0) lies 0.84 eV above the valence-band top and 1.14 eV below the conduction-band bottom. It takes more than one electron at once (negative U), and there the charge +1 lies 0.25 eV higher. No negative state was found to be stable in the gap (though the crossing (0/−2) lies only 0.06 eV inside the conduction band).", "Counting from the valence-band top, the study from r²SCAN's energies, in the same gap, has (+2/0) at 0.86 eV.", "At a charge of 0, it has 1 S at 2.01 Å, and one S atom has moved 1.1 Å away from it. At a charge of +2, it has 2 S at 2.05 to 2.10 Å."], "on_the_method": {"known_error": "This sort of defect wasn't checked systematically, but donors' levels deeper than 0.1 eV were 0.3 eV from measured ones on average, and anion vacancies' 0.5 eV."}}, "run_times": {"this_property": ["Our DFT code, r²SCAN single point (20 atoms, 24 k-points): 14 s on 4 vCPUs (Intel Xeon 6975P-C).", "Our DFT code, HSE06 single point with band energies (20 atoms, 30 k-points, bands at 3 k-points): 3.9 min on 16 vCPUs (AMD EPYC).", "Our DFT code, r²SCAN single point with band energies (20 atoms, 48 k-points, bands at 4 k-points): 21 s on 4 vCPUs (Intel Xeon).", "Our DFT code, r²SCAN DFPT Γ-point phonons, permittivity and Born charges with their ground state (20 atoms, 40 k-points, further k-points of its own for the field's response): 5.2 min on 4 vCPUs (AMD EPYC).", "pydefect, finite-size charge corrections, 18 runs: 2 s each on 4 vCPUs, summing to 36 s.", "Its runs, timed or not, include those on the perfect crystal, and the semilocal search for the defect's structures."]}}